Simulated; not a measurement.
{"formula": "Ba2La2Co4O11", "space_group": "Pmmm", "property": "relaxed structure and formation energy", "method": {"name": "r²SCAN", "program": "dft", "known_error": "On oxides and halides in our tests, it missed measured formation enthalpies by 0.07 eV per atom and volumes by 1% on average. Its competing phases and elements may have used any of our builds. Put on one zero, their energies agreed within 0.13 meV per atom in nine of ten, but about one magnetic run in fifty ended in another state."}, "notes": ["A learned potential took the relaxation's first steps, and DFT finished it. No distortion of lower symmetry was looked for, except any that an order of spins or orbitals brings, so the crystal may be unstable against one.", "The hull is built from a list of measured and predicted phases of these elements, in the same method. Most of those were relaxed by a learned potential and then loosely by DFT, which in a few left the potential's cell as it was.", "In our tests the cohesive energies of 22 transition metals missed by 0.4 eV per atom on average, and a compound carries its elements' errors in proportion.", "A label such as Co1 counts that element's sites, in the structure's order.", "Our list of phases has no other structure of this formula, so none was compared.", "Its gap is called direct or indirect in the zone of the magnetic cell, which is twice as large as the crystal's primitive cell and folds its bands.", "r²SCAN can choose the wrong magnetic order, or give one to a crystal that really has none."], "caution": "Some of these results are doubtful; see the notes after them.", "structure": {"cell": {"a": 4.056, "b": 7.623, "c": 7.792}, "sites": [["Ba", "2q", 0, 0, 0.2539], ["La", "2r", 0, 0.5, 0.2367], ["Co", "2o", 0.5, 0.2502, 0], ["Co", "2p", 0.5, 0.2501, 0.5], ["O", "1b", 0.5, 0, 0], ["O", "1d", 0.5, 0, 0.5], ["O", "1f", 0.5, 0.5, 0], ["O", "2m", 0, 0.2639, 0], ["O", "2n", 0, 0.2967, 0.5], ["O", "4v", 0.5, 0.2899, 0.2669]], "relaxed_in": "r²SCAN", "before_relaxation": {"source": "a calculated one from the Open Quantum Materials Database", "space_group": "Pmmm", "cell": {"a": 3.936, "b": 7.724, "c": 7.893}, "sites": [["Ba", "2q", 0, 0, 0.2487], ["La", "2r", 0, 0.5, 0.2332], ["Co", "2o", 0.5, 0.2513, 0], ["Co", "2p", 0.5, 0.2525, 0.5], ["O", "1b", 0.5, 0, 0], ["O", "1d", 0.5, 0, 0.5], ["O", "1f", 0.5, 0.5, 0], ["O", "2m", 0, 0.2664, 0], ["O", "2n", 0, 0.3077, 0.5], ["O", "4v", 0.5, 0.2891, 0.271]]}}, "values": {"formation_energy_eV_per_atom": -2.305, "energy_above_hull_meV_per_atom": 25, "cohesive_energy_eV_per_atom": 5.57, "band_gap_eV": 0.29, "gap_is_direct": false, "least_direct_gap_eV": 0.44, "density_g_per_cm3": 6.65, "volume_Å3_per_atom": 12.68, "magnetic_order": "antiferromagnetic", "kind_of_order_is_decided_in_this_method": true, "net_moment_μB_per_formula_unit": 0.0, "dimensions_of_bonding": 3, "is_polar": false, "nearest_neighbours_Å": {"Co–O": 1.84, "La–O": 2.57, "Ba–O": 2.79}, "neighbours": {"Ba": "12 O at 2.79 to 3.00 Å [BaO₁₂ cuboctahedron]", "La": "10 O at 2.57 to 2.74 Å", "Co1": "6 O at 1.90 to 2.10 Å [CoO₆ octahedron, uneven bonds, angles 82 to 98°]", "Co2": "5 O (2 at 1.84, 1 at 1.91 and 2 at 2.06 Å) [CoO₅ square pyramid]", "O1 and O2": "2 Co at 1.91 Å (180° apart) and 4 Ba at 2.79 to 2.83 Å", "O3": "2 Co at 1.90 Å (180° apart) and 4 La at 2.74 Å", "O4 and O5": "2 Co at 2.03 to 2.06 Å (160 to 174° apart), 2 La at 2.57 to 2.58 Å and 2 Ba at 2.82 to 2.97 Å", "O6": "2 Co at 1.84 and 2.10 Å (162° apart), 2 La at 2.59 Å and 2 Ba at 3.00 Å"}, "shortest_distances_of_other_pairs_Å": {"La–Co": 3.34, "Ba–Co": 3.38, "La–La": 3.69, "Co–Co": 3.81, "Ba–La": 3.81, "Ba–Ba": 3.83}, "lowest_mixture_of_other_formulas": [{"formula": "BaLaCoO4", "space_group": "P2_12_12_1", "share_of_atoms": 0.368, "formation_energy_eV_per_atom": -2.661, "structure_is_by_analogy": true}, {"formula": "BaCo2O4", "space_group": "Pmmn", "share_of_atoms": 0.368, "formation_energy_eV_per_atom": -1.836, "structure_is_by_analogy": true}, {"formula": "LaCoO3", "space_group": "Pnma", "share_of_atoms": 0.263, "formation_energy_eV_per_atom": -2.56, "structure_is_from": "our own calculations"}], "energy_above_that_mixture_meV_per_atom": 25}, "notes_on_the_results": {"notes": ["Through its 12 O, Ba shares faces with 4 Ba, 2 La and 8 Co, and corners with 4 Ba and 8 La. Through its 10 O, La shares faces with 2 Ba, 3 La and 4 Co, edges with 1 La and 4 Co, and corners with 8 Ba and 2 La. Through its 6 O, Co1 shares faces with 4 Ba and 4 La, and corners with 6 Co (Co–O–Co 162 to 180°). Through its 5 O, Co2 shares faces with 4 Ba, edges with 4 La, and corners with 5 Co (Co–O–Co 160 to 180°).", "The formation energy is relative to bcc Ba, double hcp La, ferromagnetic fcc Co (lower in r²SCAN than its usual form) and O₂ molecules.", "Without a U, the gap in r²SCAN of a compound with moments on an open d shell can be several times too narrow."]}, "run_times": {"relaxation_and_ground_state": ["r²SCAN single point, 3 runs (19 atoms): from 15 s (108 k-points, light settings) to 29 s (54 k-points, spin-polarised) on 4 vCPUs (AMD EPYC), summing to 69 s.", "r²SCAN single point, 38 runs (spin-polarised): from 8 s (19 atoms, 108 k-points, light settings) to 44 s (38 atoms, 80 k-points, light settings) on 16 vCPUs (AMD EPYC), summing to 15 min.", "r²SCAN single point (19 atoms, 400 k-points, spin-polarised): 4 s on one H100 GPU.", "r²SCAN relaxation (19 atoms, 160 k-points, spin-polarised, 6 steps): 1.8 min on 4 vCPUs (Intel Xeon 6975P-C).", "r²SCAN relaxation, 4 runs (spin-polarised): from 26 s (19 atoms, 160 k-points, 7 steps) to 48 s (19 atoms, 400 k-points, 5 steps) on 16 vCPUs (AMD EPYC), summing to 2.5 min.", "r²SCAN single point with band energies, 3 runs (38 atoms, 96 k-points, spin-polarised): from 39 s (bands at 32 k-points) to 66 s (bands at 85 k-points) on 16 vCPUs (AMD EPYC), summing to 2.4 min.", "Together these used 5.4 vCPU-hours and 4 s of an H100."]}}